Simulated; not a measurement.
{"material": "Pt on InGaAs₂(001)", "family": "semiconductors under one contact", "design": {"semiconductor": "InGaAs2", "face": "(001)", "contact": "Pt"}, "name": "Pt on InGaAs₂(001)", "semiconductor": "InGaAs2", "semiconductor_face": "(001)", "contact": "Pt", "contact_structure": "fcc", "contact_space_group": "Fm-3m", "spin": "none, so any magnetic order is left out", "terminating_element": null, "segregated_element": null, "method": "Periodic cells of alternating semiconductor and contact, each with two interfaces and its own orientation of the contact, which takes the strain. The learned potential PET-MAD chose each cell's endings and arrangement. Our DFT code then relaxed all but the semiconductor's middle in r²SCAN (PAW, 480 eV). A barrier joins r²SCAN's Fermi level to the bulk's HSE06 band edges through the electrostatic potential in that middle, with spin–orbit coupling in the valence edge. It and the interface energy are means of the cell's two interfaces. The interface energy is against the bulk semiconductor and the strained contact, whose strain energy is the learned potential's, at the chemical potentials given, which are in the middle of any range that is left free, and against the pure element for any added atoms. That with no reservoir has each cell at the potentials that favour it least, of those that the two crystals allow with the difference between the two mixed elements held as given. A relaxation has settled once its forces are under 0.12 eV/Å and the next step promises under 0.03 eV, or once they are under 0.35 eV/Å and two steps have gained under 0.03 eV.", "check_against_measurements": {"summary": "The calculated electron barriers were compared with 84 published values, for cleanly laid metals and a few silicides on 16 semiconductors, and their difference between two semiconductors under one contact was 0.42 eV off (root mean square), or 0.38 eV without two partly finished cases. Diamond, SiC, GaN and ZnO were then set aside, as their barriers had been 0.6 to 1.2 eV off in separate checks of changing the contact, and on the other eleven it was 0.30 eV off, against 0.58 eV for predicting none, with barriers that were 0.16 eV too low on average, and nearly 0.4 eV on ZnS, ZnTe and CdTe. The difference between two contacts on one III–V crystal was worse than predicting none, and so was that between two nitrides or other such compounds on Si or Ge. On Ge, counting a later comparison, six of the seven contacts that were calculated under 0.35 eV measure 0.49 to 0.60. The ordered alloys, InAs, GaSb, AlSb, AlP, BP, BAs, BeTe, CdSe, the polar faces of CdS, compound contacts on any of these but Si and Ge, hole barriers, interface energies and the effect of changing the face are unchecked.", "properties": {"electron barrier": {"bar": "missed, with an error in a change of 0.42 eV, against a bar of 0.40 and 1.50 for predicting no change, once two partly finished cases are counted", "least_change_taken_as_resolved": "0.45 eV"}}, "failed": {"a barrier's change between two contacts on one III–V crystal": "an error in a change of 0.22 eV, against a bar of 0.40 and 0.17 for predicting no change", "a barrier's change between two nitrides or other such compounds on Si or Ge": "an error in a change of 0.36 eV, against a bar of 0.40 and 0.26 for predicting no change"}}, "notes": ["arsenic's chemical potential is against its layers as r²SCAN relaxed them, which lie much further apart than in grey arsenic", "every interface is clean and at 0 K; the search lets the outer 3 to 4 Å of each crystal mix, which for a reactive metal can take up most or all of the contact, as that may be only 11 Å thick", "the search is short and can miss the lowest arrangement, and the barriers have no image lowering or band bending", "the k-mesh is shifted to leave out the zone's centre, so states at a band's very edge aren't sampled; a negative barrier means that the Fermi level lies in the band, and its size is rough", "VASP supplied the band edges' small steps from the k-mesh to the true extrema, and the spin–orbit shift", "the two mixed elements' chemical potentials differ as the energies of formation of InAs and GaAs do, or as nearly as the contact allows", "InGaAs₂ is an ordered crystal, which stands for the alloy with equal parts"], "caution": "Some of these results are doubtful; see the notes after them.", "electron_barrier_eV": -0.04, "hole_barrier_eV": 0.56, "hse06_band_gap_eV": 0.52, "interface_energy_J_per_m2": null, "interface_energy_with_no_reservoir_J_per_m2": null, "values_are": "means over the cells", "cells_without_a_result": 0, "barrier_standard_error_eV": 0.12, "barrier_standard_error_is": "from the difference between a cell's two interfaces", "chemical_potentials_against_the_elements_eV": {"In": -0.36, "Ga": -0.49, "As": -0.36, "Pt": 0.0}, "cells": [{"contact_face": "(100)", "contact_strains_percent": [-0.6, -0.6], "area_angstrom2": 69.0, "formula": "As32Ga17In16Pt61", "electron_barrier_eV": -0.01, "hole_barrier_eV": 0.52, "interface_energy_J_per_m2": null, "rough_electron_barriers_at_the_semiconductors_upper_and_lower_faces_from_the_field_in_its_middle_eV": [0.12, -0.13], "depth_of_the_deepest_atom_whose_bonding_differs_from_the_bulks_angstrom": 4.2, "k_mesh": [4, 4, 1], "largest_force_eV_per_angstrom": 0.118, "relaxation_settled": true, "thickest_mixed_layer_angstrom": 2.9, "contact_atoms": 61, "contact_atoms_over_3.6_angstrom_from_the_semiconductors": 26, "structure_from_the_learned_potential": {"lattice_angstrom": [[8.308, 0.0, 0.0], [0.0, 8.308, 0.0], [2.639, 0.657, 36.402]], "species": ["Pt", "Pt", "Pt", "Pt", "Pt", "Pt", "Pt", "Pt", "Pt", "As", "Ga", "Pt", "As", "As", "As", "Pt", "Pt", "In", "Pt", "Pt", "In", "In", "In", "As", "As", "As", "As", "Ga", "Ga", "Ga", "Ga", "As", "As", "As", "As", "In", "In", "In", "In", "As", "As", "As", "As", "Ga", "Ga", "Ga", "Ga", "As", "As", "As", "As", "In", "In", "In", "In", "As", "As", "As", "As", "Ga", "Ga", "Ga", "Ga", "As", "As", "As", "As", "In", "In", "In", "In", "As", "As", "As", "Pt", "Pt", "Pt", "Pt", "As", "Pt", "Pt", "Pt", "Pt", "Pt", "Pt", "Ga", "Pt", "Ga", "Ga", "Ga", "Pt", "Pt", "Pt", "Pt", "Pt", "Pt", "Pt", "Pt", "Pt", "Pt", "Pt", "Pt", "Pt", "Pt", "Pt", "Pt", "Pt", "Pt", "Pt", "Pt", "Pt", "Pt", "Pt", "Pt", "Pt", "Pt", "Pt", "Pt", "Pt", "Pt", "Pt", "Pt", "Pt", "Pt", "Pt", "Pt"], "cartesian_positions_angstrom": [[4.961, 2.29, -14.424], [2.121, 7.752, -14.574], [2.202, 4.988, -14.542], [4.809, 7.738, -14.575], [7.568, 7.811, -14.336], [2.26, 2.246, -14.21], [7.616, 4.983, -14.29], [7.676, 2.283, -14.128], [4.909, 4.997, -14.252], [0.878, 0.712, -12.912], [1.032, 3.885, -12.653], [5.787, 0.603, -12.395], [3.866, 2.158, -12.143], [7.865, 6.416, -12.344], [4.457, 6.621, -12.425], [2.03, 6.344, -12.184], [8.034, 2.231, -11.299], [6.05, 3.944, -11.92], [6.183, 6.467, -10.522], [2.257, 2.18, -10.096], [2.103, 7.846, -10.018], [6.135, 0.9, -9.828], [2.208, 4.841, -9.994], [0.174, 2.149, -8.775], [4.139, 2.047, -8.545], [8.168, 6.276, -8.877], [4.321, 6.258, -8.785], [-0.036, -0.051, -7.34], [8.301, 4.264, -7.352], [4.103, -0.044, -7.202], [4.266, 4.213, -7.272], [6.224, 8.312, -5.92], [6.298, 4.154, -5.908], [2.008, -0.022, -5.916], [2.105, 4.175, -5.979], [6.231, 6.231, -4.323], [6.231, 2.077, -4.323], [2.077, 6.231, -4.323], [2.077, 2.077, -4.323], [0.0, 6.231, -2.726], [8.308, 2.077, -2.726], [4.154, 6.231, -2.726], [4.154, 2.077, -2.726], [0.0, 0.0, -1.363], [8.308, 4.154, -1.363], [4.154, 0.0, -1.363], [4.154, 4.154, -1.363], [6.231, 8.308, 0.0], [6.231, 4.154, 0.0], [2.077, 0.0, 0.0], [2.077, 4.154, 0.0], [6.231, 6.231, 1.597], [6.231, 2.077, 1.597], [2.077, 6.231, 1.597], [2.077, 2.077, 1.597], [0.0, 6.231, 3.195], [8.308, 2.077, 3.195], [4.154, 6.231, 3.195], [4.154, 2.077, 3.195], [0.0, 0.0, 4.557], [8.308, 4.154, 4.557], [4.154, 0.0, 4.557], [4.154, 4.154, 4.557], [6.256, 8.322, 5.913], [6.221, 4.098, 5.903], [2.058, 0.093, 5.903], [2.081, 4.15, 6.019], [6.023, 6.205, 7.402], [2.337, 6.372, 7.516], [6.401, 2.061, 7.57], [2.005, 2.02, 7.762], [0.267, 4.197, 9.178], [4.209, 0.9, 9.188], [3.798, 4.221, 9.326], [4.322, 6.741, 9.361], [8.154, 1.855, 9.588], [6.753, 5.521, 9.889], [1.933, 0.046, 9.97], [7.679, 7.788, 10.096], [1.974, 5.601, 10.153], [5.69, 2.932, 10.165], [0.355, 4.034, 11.702], [4.045, 1.101, 11.64], [3.437, 3.889, 11.773], [5.907, 7.255, 11.87], [1.59, 1.839, 11.728], [0.539, 6.951, 12.015], [3.311, 6.881, 12.052], [6.547, 1.478, 12.058], [6.089, 4.437, 12.186], [7.522, 2.876, 13.877], [2.042, 0.186, 13.713], [4.776, 2.83, 13.884], [1.997, 5.641, 13.903], [4.712, 5.644, 13.868], [7.567, 0.136, 13.91], [1.965, 2.925, 13.946], [7.524, 5.638, 13.948], [4.772, 0.087, 14.069], [6.144, 4.274, 15.937], [6.183, 1.534, 15.93], [6.158, 7.011, 15.956], [3.391, 4.272, 15.949], [3.351, 1.486, 15.915], [3.359, 7.013, 15.976], [0.621, 4.279, 15.969], [0.629, 1.5, 15.919], [0.654, 7.063, 15.913], [4.772, 2.876, 17.936], [4.762, 0.11, 17.901], [4.786, 5.614, 17.983], [2.014, 2.89, 17.967], [1.993, 0.125, 17.96], [2.012, 5.648, 17.986], [7.548, 2.891, 17.956], [7.561, 0.117, 17.9], [7.564, 5.646, 17.92], [3.362, 1.518, 19.946], [3.355, 7.019, 19.935], [3.394, 4.22, 20.021], [0.631, 1.53, 19.971], [0.634, 7.03, 19.943], [0.661, 4.285, 20.02], [6.142, 1.514, 19.882], [6.185, 7.025, 19.869], [6.209, 4.25, 19.971]]}, "structure_relaxed_in_r2scan": {"lattice_angstrom": [[8.308, 0.0, 0.0], [0.0, 8.308, 0.0], [2.608, 0.666, 36.452]], "species": ["Pt", "Pt", "Pt", "Pt", "Pt", "Pt", "Pt", "Pt", "Pt", "As", "Ga", "Pt", "As", "As", "As", "Pt", "Pt", "In", "Pt", "Pt", "In", "In", "In", "As", "As", "As", "As", "Ga", "Ga", "Ga", "Ga", "As", "As", "As", "As", "In", "In", "In", "In", "As", "As", "As", "As", "Ga", "Ga", "Ga", "Ga", "As", "As", "As", "As", "In", "In", "In", "In", "As", "As", "As", "As", "Ga", "Ga", "Ga", "Ga", "As", "As", "As", "As", "In", "In", "In", "In", "As", "As", "As", "Pt", "Pt", "Pt", "Pt", "As", "Pt", "Pt", "Pt", "Pt", "Pt", "Pt", "Ga", "Pt", "Ga", "Ga", "Ga", "Pt", "Pt", "Pt", "Pt", "Pt", "Pt", "Pt", "Pt", "Pt", "Pt", "Pt", "Pt", "Pt", "Pt", "Pt", "Pt", "Pt", "Pt", "Pt", "Pt", "Pt", "Pt", "Pt", "Pt", "Pt", "Pt", "Pt", "Pt", "Pt", "Pt", "Pt", "Pt", "Pt", "Pt", "Pt", "Pt"], "cartesian_positions_angstrom": [[4.992, 2.285, -14.512], [2.146, 7.745, -14.623], [2.223, 4.975, -14.617], [4.813, 7.721, -14.637], [7.571, 7.845, -14.328], [2.317, 2.252, -14.159], [7.622, 4.994, -14.35], [7.698, 2.309, -14.102], [4.907, 4.995, -14.229], [0.924, 0.696, -12.899], [1.023, 3.886, -12.708], [5.739, 0.62, -12.43], [3.87, 2.208, -12.099], [7.848, 6.404, -12.379], [4.447, 6.645, -12.428], [2.02, 6.303, -12.217], [8.036, 2.242, -11.291], [6.031, 3.926, -11.931], [6.168, 6.403, -10.531], [2.26, 2.163, -10.075], [2.078, 7.827, -10.05], [6.126, 0.871, -9.851], [2.211, 4.827, -10.002], [0.15, 2.144, -8.78], [4.159, 2.045, -8.552], [8.121, 6.283, -8.867], [4.333, 6.253, -8.769], [-0.06, -0.035, -7.344], [8.274, 4.254, -7.364], [4.1, -0.035, -7.203], [4.268, 4.206, -7.272], [6.214, 8.315, -5.903], [6.291, 4.154, -5.891], [1.997, -0.022, -5.924], [2.092, 4.179, -5.991], [6.231, 6.231, -4.323], [6.231, 2.077, -4.323], [2.077, 6.231, -4.323], [2.077, 2.077, -4.323], [0.0, 6.231, -2.726], [8.308, 2.077, -2.726], [4.154, 6.231, -2.726], [4.154, 2.077, -2.726], [0.0, 0.0, -1.363], [8.308, 4.154, -1.363], [4.154, 0.0, -1.363], [4.154, 4.154, -1.363], [6.231, 8.308, 0.0], [6.231, 4.154, 0.0], [2.077, 0.0, 0.0], [2.077, 4.154, 0.0], [6.231, 6.231, 1.597], [6.231, 2.077, 1.597], [2.077, 6.231, 1.597], [2.077, 2.077, 1.597], [0.0, 6.231, 3.195], [8.308, 2.077, 3.195], [4.154, 6.231, 3.195], [4.154, 2.077, 3.195], [0.0, 0.0, 4.557], [8.308, 4.154, 4.557], [4.154, 0.0, 4.557], [4.154, 4.154, 4.557], [6.267, 8.345, 5.91], [6.226, 4.11, 5.901], [2.049, 0.098, 5.916], [2.082, 4.14, 5.998], [6.07, 6.226, 7.422], [2.31, 6.353, 7.531], [6.406, 2.08, 7.598], [2.013, 2.044, 7.779], [0.309, 4.237, 9.181], [4.186, 0.885, 9.094], [3.84, 4.198, 9.302], [4.307, 6.745, 9.312], [8.188, 1.88, 9.593], [6.754, 5.504, 9.91], [1.872, -0.022, 9.947], [7.689, 7.777, 10.057], [2.066, 5.561, 10.244], [5.708, 2.918, 10.182], [0.383, 4.068, 11.734], [4.066, 1.018, 11.548], [3.475, 3.74, 11.782], [5.953, 7.23, 11.906], [1.633, 1.855, 11.669], [0.511, 6.918, 12.014], [3.327, 6.878, 12.06], [6.538, 1.437, 12.058], [6.102, 4.415, 12.199], [7.5, 2.857, 13.876], [2.014, 0.213, 13.634], [4.768, 2.788, 13.933], [1.998, 5.654, 13.943], [4.705, 5.619, 13.858], [7.569, 0.126, 13.94], [1.946, 2.94, 13.942], [7.518, 5.617, 14.001], [4.741, 0.076, 14.076], [6.13, 4.258, 15.951], [6.164, 1.515, 15.942], [6.159, 7.002, 15.973], [3.379, 4.271, 15.954], [3.325, 1.482, 15.921], [3.36, 7.013, 15.98], [0.61, 4.282, 15.982], [0.625, 1.51, 15.903], [0.662, 7.078, 15.913], [4.76, 2.878, 17.933], [4.751, 0.112, 17.906], [4.767, 5.616, 18.012], [1.997, 2.896, 17.956], [1.986, 0.135, 17.974], [2.011, 5.653, 17.993], [7.55, 2.887, 17.97], [7.561, 0.124, 17.901], [7.548, 5.644, 17.945], [3.355, 1.545, 19.97], [3.32, 7.033, 19.967], [3.375, 4.208, 20.035], [0.649, 1.538, 19.988], [0.614, 7.034, 19.964], [0.661, 4.305, 20.019], [6.133, 1.531, 19.893], [6.151, 7.029, 19.872], [6.191, 4.244, 19.992]]}}, {"contact_face": "(110)", "contact_strains_percent": [5.4, -0.6], "area_angstrom2": 69.0, "formula": "As32Ga17In16Pt61", "electron_barrier_eV": -0.08, "hole_barrier_eV": 0.59, "interface_energy_J_per_m2": null, "rough_electron_barriers_at_the_semiconductors_upper_and_lower_faces_from_the_field_in_its_middle_eV": [0.12, -0.27], "depth_of_the_deepest_atom_whose_bonding_differs_from_the_bulks_angstrom": 4.5, "k_mesh": [4, 4, 1], "largest_force_eV_per_angstrom": 0.071, "relaxation_settled": true, "thickest_mixed_layer_angstrom": 5.1, "contact_atoms": 61, "contact_atoms_over_3.6_angstrom_from_the_semiconductors": 25, "structure_from_the_learned_potential": {"lattice_angstrom": [[8.308, 0.0, 0.0], [0.0, 8.308, 0.0], [-2.976, 0.213, 36.778]], "species": ["Pt", "Pt", "Pt", "Pt", "Pt", "Pt", "As", "Ga", "Pt", "Pt", "Pt", "As", "As", "Pt", "Pt", "Pt", "Pt", "As", "Pt", "Pt", "In", "In", "Pt", "In", "Pt", "As", "As", "In", "As", "As", "Ga", "Ga", "Ga", "Ga", "As", "As", "As", "As", "In", "In", "In", "In", "As", "As", "As", "As", "Ga", "Ga", "Ga", "Ga", "As", "As", "As", "As", "In", "In", "In", "In", "As", "As", "As", "As", "Ga", "Ga", "Ga", "Ga", "As", "As", "As", "As", "In", "In", "In", "In", "As", "As", "As", "Pt", "As", "Pt", "Pt", "Pt", "Ga", "Ga", "Pt", "Pt", "Pt", "Pt", "Ga", "Ga", "Pt", "Pt", "Pt", "Pt", "Pt", "Pt", "Pt", "Pt", "Pt", "Pt", "Pt", "Pt", "Pt", "Pt", "Pt", "Pt", "Pt", "Pt", "Pt", "Pt", "Pt", "Pt", "Pt", "Pt", "Pt", "Pt", "Pt", "Pt", "Pt", "Pt", "Pt", "Pt", "Pt", "Pt", "Pt", "Pt"], "cartesian_positions_angstrom": [[5.442, 2.29, -15.622], [1.189, 2.198, -15.54], [5.203, 5.106, -15.433], [1.29, 4.976, -15.423], [1.555, 7.787, -15.23], [4.782, 7.898, -15.09], [7.36, 7.947, -14.821], [7.36, 4.324, -14.504], [3.476, 3.233, -14.032], [3.12, 6.044, -13.714], [7.292, 1.893, -13.624], [4.841, 1.296, -13.359], [1.48, 1.914, -13.172], [5.68, 6.452, -13.004], [2.1, 8.081, -12.325], [8.422, 6.357, -13.239], [1.455, 4.212, -12.394], [4.528, 4.465, -12.2], [7.036, 4.177, -12.034], [4.713, 8.364, -11.231], [7.743, 0.072, -11.541], [1.996, 6.132, -10.507], [6.625, 6.274, -10.401], [1.714, 2.787, -10.235], [4.128, 4.252, -9.698], [3.917, 1.576, -9.406], [4.531, 6.697, -9.34], [6.286, 2.434, -10.259], [8.212, 2.047, -8.526], [0.013, 6.168, -8.704], [0.05, -0.103, -7.296], [8.251, 4.172, -7.25], [4.206, -0.004, -7.371], [4.104, 4.176, -7.302], [6.256, 8.315, -5.958], [6.157, 4.16, -5.926], [2.142, -0.012, -5.967], [2.059, 4.153, -5.929], [6.231, 6.231, -4.323], [6.231, 2.077, -4.323], [2.077, 6.231, -4.323], [2.077, 2.077, -4.323], [0.0, 6.231, -2.726], [8.308, 2.077, -2.726], [4.154, 6.231, -2.726], [4.154, 2.077, -2.726], [0.0, 0.0, -1.363], [8.308, 4.154, -1.363], [4.154, 0.0, -1.363], [4.154, 4.154, -1.363], [6.231, 8.308, 0.0], [6.231, 4.154, 0.0], [2.077, 0.0, 0.0], [2.077, 4.154, 0.0], [6.231, 6.231, 1.597], [6.231, 2.077, 1.597], [2.077, 6.231, 1.597], [2.077, 2.077, 1.597], [0.0, 6.231, 3.195], [8.308, 2.077, 3.195], [4.154, 6.231, 3.195], [4.154, 2.077, 3.195], [0.0, 0.0, 4.557], [8.308, 4.154, 4.557], [4.154, 0.0, 4.557], [4.154, 4.154, 4.557], [6.236, 8.293, 5.872], [6.236, 4.201, 5.958], [2.067, -0.116, 5.922], [2.074, 4.017, 5.984], [1.864, 1.872, 7.626], [6.387, 2.052, 7.447], [1.963, 6.086, 7.586], [6.433, 6.286, 7.609], [8.181, 4.196, 9.137], [4.027, 3.344, 9.131], [4.777, 7.495, 9.42], [-0.159, 1.765, 9.434], [8.315, 7.623, 9.38], [2.396, 7.233, 9.9], [2.548, 1.733, 10.285], [5.422, 1.481, 9.937], [6.493, 5.168, 10.684], [2.491, 4.936, 10.701], [4.508, 6.602, 11.67], [4.6, 3.736, 11.501], [8.792, 3.74, 11.506], [8.444, 6.634, 11.603], [8.513, 1.047, 11.847], [4.372, 0.938, 12.08], [2.252, 8.052, 12.78], [2.449, 2.488, 13.029], [6.505, 8.043, 12.978], [6.608, 2.474, 12.896], [6.536, 5.263, 13.15], [2.357, 5.28, 13.142], [4.405, 6.635, 14.452], [4.49, 3.882, 14.368], [8.612, 3.874, 14.372], [8.613, 1.089, 14.376], [8.591, 6.626, 14.442], [4.492, 1.103, 14.491], [6.505, 5.246, 15.878], [2.373, 5.265, 15.873], [6.517, 8.016, 15.818], [2.361, 8.028, 15.725], [6.564, 2.491, 15.722], [2.388, 2.491, 15.743], [4.427, 6.649, 17.238], [8.59, 6.657, 17.179], [4.443, 1.082, 17.202], [8.616, 1.084, 17.132], [4.451, 3.86, 17.123], [8.607, 3.871, 17.131], [2.367, 8.026, 18.614], [6.489, 8.001, 18.621], [2.355, 2.488, 18.457], [6.556, 2.477, 18.475], [2.352, 5.255, 18.59], [6.522, 5.243, 18.584], [8.576, 1.084, 19.888], [4.456, 1.115, 19.9], [8.598, 3.835, 19.902], [4.492, 3.875, 19.863], [8.584, 6.626, 19.884], [4.39, 6.627, 20.042]]}, "structure_relaxed_in_r2scan": {"lattice_angstrom": [[8.308, 0.0, 0.0], [0.0, 8.308, 0.0], [-2.967, 0.175, 36.767]], "species": ["Pt", "Pt", "Pt", "Pt", "Pt", "Pt", "As", "Ga", "Pt", "Pt", "Pt", "As", "As", "Pt", "Pt", "Pt", "Pt", "As", "Pt", "Pt", "In", "In", "Pt", "In", "Pt", "As", "As", "In", "As", "As", "Ga", "Ga", "Ga", "Ga", "As", "As", "As", "As", "In", "In", "In", "In", "As", "As", "As", "As", "Ga", "Ga", "Ga", "Ga", "As", "As", "As", "As", "In", "In", "In", "In", "As", "As", "As", "As", "Ga", "Ga", "Ga", "Ga", "As", "As", "As", "As", "In", "In", "In", "In", "As", "As", "As", "Pt", "As", "Pt", "Pt", "Pt", "Ga", "Ga", "Pt", "Pt", "Pt", "Pt", "Ga", "Ga", "Pt", "Pt", "Pt", "Pt", "Pt", "Pt", "Pt", "Pt", "Pt", "Pt", "Pt", "Pt", "Pt", "Pt", "Pt", "Pt", "Pt", "Pt", "Pt", "Pt", "Pt", "Pt", "Pt", "Pt", "Pt", "Pt", "Pt", "Pt", "Pt", "Pt", "Pt", "Pt", "Pt", "Pt", "Pt", "Pt"], "cartesian_positions_angstrom": [[5.414, 2.367, -15.669], [1.151, 2.44, -15.677], [5.131, 5.216, -15.464], [1.172, 5.216, -15.531], [1.618, 7.999, -15.107], [4.639, 8.008, -14.996], [7.359, 7.92, -14.794], [7.306, 4.446, -14.565], [3.497, 3.296, -14.017], [3.032, 6.063, -13.674], [7.321, 1.958, -13.715], [4.917, 1.395, -13.326], [1.563, 1.735, -13.433], [5.699, 6.489, -13.041], [2.097, 8.191, -11.956], [8.529, 6.376, -13.172], [1.392, 4.038, -12.413], [4.478, 4.562, -12.185], [7.047, 4.21, -12.086], [4.783, 8.456, -11.162], [7.67, 0.121, -11.607], [1.919, 5.934, -10.543], [6.682, 6.279, -10.426], [1.796, 2.26, -10.475], [4.074, 4.315, -9.697], [4.055, 1.704, -9.242], [4.588, 6.729, -9.353], [6.347, 2.51, -10.252], [8.298, 2.048, -8.564], [0.02, 6.154, -8.672], [0.027, -0.093, -7.315], [8.262, 4.151, -7.268], [4.205, -0.043, -7.353], [4.101, 4.169, -7.299], [6.253, 8.306, -5.944], [6.168, 4.153, -5.928], [2.122, -0.012, -5.963], [2.05, 4.151, -5.919], [6.231, 6.231, -4.323], [6.231, 2.077, -4.323], [2.077, 6.231, -4.323], [2.077, 2.077, -4.323], [0.0, 6.231, -2.726], [8.308, 2.077, -2.726], [4.154, 6.231, -2.726], [4.154, 2.077, -2.726], [0.0, 0.0, -1.363], [8.308, 4.154, -1.363], [4.154, 0.0, -1.363], [4.154, 4.154, -1.363], [6.231, 8.308, 0.0], [6.231, 4.154, 0.0], [2.077, 0.0, 0.0], [2.077, 4.154, 0.0], [6.231, 6.231, 1.597], [6.231, 2.077, 1.597], [2.077, 6.231, 1.597], [2.077, 2.077, 1.597], [0.0, 6.231, 3.195], [8.308, 2.077, 3.195], [4.154, 6.231, 3.195], [4.154, 2.077, 3.195], [0.0, 0.0, 4.557], [8.308, 4.154, 4.557], [4.154, 0.0, 4.557], [4.154, 4.154, 4.557], [6.244, 8.266, 5.871], [6.23, 4.241, 5.944], [2.069, -0.136, 5.933], [2.075, 4.004, 5.968], [1.847, 1.857, 7.647], [6.374, 2.076, 7.399], [1.983, 6.038, 7.637], [6.46, 6.299, 7.681], [8.22, 4.262, 9.171], [3.918, 3.456, 9.132], [4.756, 7.539, 9.451], [-0.206, 1.843, 9.418], [8.295, 7.716, 9.423], [2.373, 7.255, 9.94], [2.499, 1.722, 10.298], [5.282, 1.56, 9.791], [6.498, 5.233, 10.694], [2.472, 4.926, 10.699], [4.502, 6.624, 11.704], [4.627, 3.779, 11.547], [8.74, 3.839, 11.591], [8.474, 6.74, 11.647], [8.625, 1.138, 11.87], [4.466, 0.991, 12.038], [2.327, 8.052, 12.861], [2.473, 2.486, 13.002], [6.516, 7.976, 13.099], [6.619, 2.382, 12.908], [6.573, 5.211, 13.162], [2.382, 5.254, 13.17], [4.428, 6.588, 14.47], [4.521, 3.833, 14.352], [8.617, 3.825, 14.372], [8.635, 1.04, 14.401], [8.597, 6.593, 14.458], [4.467, 1.051, 14.48], [6.514, 5.233, 15.868], [2.375, 5.237, 15.861], [6.494, 7.986, 15.864], [2.356, 7.985, 15.752], [6.556, 2.458, 15.701], [2.394, 2.47, 15.714], [4.398, 6.639, 17.235], [8.579, 6.658, 17.184], [4.423, 1.087, 17.192], [8.612, 1.092, 17.124], [4.437, 3.851, 17.073], [8.614, 3.863, 17.09], [2.351, 8.071, 18.598], [6.455, 8.044, 18.613], [2.356, 2.529, 18.42], [6.545, 2.523, 18.4], [2.316, 5.283, 18.552], [6.514, 5.275, 18.538], [8.58, 1.153, 19.827], [4.474, 1.15, 19.929], [8.588, 3.913, 19.855], [4.438, 3.949, 19.788], [8.549, 6.729, 19.879], [4.29, 6.699, 20.016]]}}], "notes_on_the_results": {"why_null": "Values of interface_energy_J_per_m2 and interface_energy_with_no_reservoir_J_per_m2 that aren't known to be sound are left out.", "notes": ["at electron barriers under 0.17 eV the Fermi level is inside r²SCAN's own conduction band, whose electrons may hold the barrier up", "in all of its cells the two crystals have mixed, so the interface isn't abrupt: the barrier there is that of the mixed layer found, and not of the contact's own crystal and face, and the interface energy includes the heat of that reaction, as far as this thin cell and short search let it go", "along (001) this ordered alloy is a stack of pure planes, and the search tried only three of each face's four endings, so which parent compound's layer meets the contact, and a surplus of up to a plane, may come from that limit or from only a slight preference", "the calculated gap is 0.2 to 0.4 eV narrower than the measured one"]}, "run_times": ["structure search with the learned potential PET-MAD, 5 runs (121 to 135 atoms): 515 to 711 s each on 16 vCPUs (AMD EPYC).", "r²SCAN relaxation in our DFT code, 2 runs (126 atoms): 136 to 803 s each on 16 vCPUs (AMD EPYC, Intel Xeon).", "r²SCAN single point in our DFT code (126 atoms): 808 s on 16 vCPUs (AMD EPYC).", "r²SCAN single point in our DFT code (126 atoms): 397 s on 16 vCPUs (Intel Xeon)."]}